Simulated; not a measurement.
{"formula": "MgZr5N6", "space_group": "C2/m", "property": "dilute substitutional solute", "of": {"solute": "B", "on_the_site_of": "N"}, "method": {"name": "r²SCAN supercell, relaxed in a fixed cell and corrected for its strain", "program": "dft", "known_error": "In pure non-magnetic metals, plain r²SCAN missed 22 measured heats of solution by 0.13 eV on average and up to 0.5, 32 changes of volume by 0.6 Å³ and up to 3.8, with transition metals' the worst, and 18 bindings with a vacancy by 0.07 eV and up to 0.2, and all three heats at saturation were 0.3 to 0.7 eV too high; no compound was checked."}, "notes": ["One atom of B took the place of one of N in a supercell of 72 atoms that repeats every 9.7 Å, and the atoms were relaxed in the fixed cell. Each of two unlike sites was calculated.", "An element's sites are numbered in the order in which the structure lists them."], "structure": {"cell": {"a": 5.576, "b": 9.67, "c": 5.575, "beta": 109.55}, "sites": [["Mg", "2a", 0, 0, 0], ["Zr", "2d", 0, 0.5, 0.5], ["Zr", "4g", 0, 0.3342, 0], ["Zr", "4h", 0, 0.1628, 0.5], ["N", "4i", 0.2463, 0, 0.7557], ["N", "8j", 0.2479, 0.1648, 0.2499]], "relaxed_in": "r²SCAN", "starting_structure": "a calculated one from the Alexandria database"}, "values": {"replaces": "N", "site": ["N", "4i", 0.2463, 0, 0.7557], "heat_of_solution_from_its_element_eV": 0.25, "chemical_potential_of_the_replaced_atom_for_that_heat_from_its_element_eV": -2.79, "heat_of_solution_at_saturation_eV": 1.28, "change_of_volume_Å3_per_solute_atom": 5.6}, "ground_state": {"method": "r²SCAN", "program": "dft", "energy_above_hull_meV_per_atom": 17, "magnetic_order": "none"}, "notes_on_the_results": {"notes": ["Its heat of solution on N1 is 0.25 eV, counted from α-rhombohedral B (space group R-3m). That is for the growth of the host that favours the solute most, with a chemical potential, counted from the element at 0 K, of −2.79 eV for N, in equilibrium with elemental Mg, solid ZrN from our own calculations and solid MgZr₃N₄ from our own calculations. The heat would be 0.27 eV on N2. At saturation the heat on N1 is 1.28 eV, with chemical potentials, counted from the elements at 0 K, of −1.03 eV for B and −2.79 eV for N, in equilibrium with elemental Mg, solid ZrN from our own calculations, solid MgZr₃N₄ from our own calculations and solid ZrB₂ from the Materials Project. That heat depends on how stable solid ZrN and solid MgZr₃N₄ really are, for which only a predicted structure was used. The higher the heat at saturation, the less dissolves there. The other elements' sites weren't calculated, and may be cheaper.", "With the B on N1, relaxing moves the nearest atoms: 1 Mg by 0.02 Å outwards; 5 Zr by 0.01 Å outwards on average. The B ends 0.04 Å off the site, and as nearest neighbours has 5 Zr at 2.28 Å and 1 Mg at 2.29 Å. By the cell's stress and the host's bulk modulus, each atom of B would swell the crystal by 5.6 Å³, or 47% of a mean atom's volume. For the fixed cell's strain, 0.02 eV has been taken off its energy there. This state has no moments, and no run started with one on the solute.", "On N2 the B would change the volume by +5.6 Å³, and has 5 Zr at 2.29 Å and 1 Mg at 2.30 Å.", "No site between the atoms was calculated. Each cell was relaxed again after the B had been pushed 0.3 Å off its place, so that no symmetry could hold it. That gained no more than 0.02 eV. A lower form may still have been missed. Zero-point motion and the entropy of vibrations are left out."]}, "run_times": {"this_property": ["Choice of a supercell: 3 s on 16 vCPUs (Intel Xeon).", "r²SCAN single point, 3 runs (12 atoms, 1,080 k-points): 80 s to 1.8 min each on 4 vCPUs, summing to 4.5 min.", "r²SCAN single point, 4 runs (72 atoms): from 77 s (24 k-points, spin-polarised) to 3.1 min (180 k-points) on 16 vCPUs, summing to 9.4 min.", "r²SCAN relaxation in a fixed cell, 6 runs (72 atoms, 24 k-points): from 46 s (5 steps) to 2.2 min (6 steps) on 16 vCPUs, summing to 10 min.", "Together these used 5.6 vCPU-hours.", "Its runs, timed or not, include those on the perfect crystal, but not any shared ones behind its elements' energies and its competing phases."]}}